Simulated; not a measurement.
{"formula": "RbInS2", "space_group": "C2/c", "property": "relaxed structure and ground state", "method": {"name": "MS2", "program": "VASP 6.6.1", "in_general": "The crystal is relaxed with density functional theory in VASP, a plane-wave PAW code, using MS2, a meta-GGA functional, with spin. DFT starts from a learned potential's guess (PET-MAD or PET-OMat) where that lies near the starting structure, and from the starting structure too where the guess goes far. A few collinear magnetic orders are tried wherever a moment survives, and the relaxation keeps the starting symmetry unless such an order lowers it. All this is at 0 K, for perfectly ordered crystals, without zero-point energy, spin–orbit coupling, a Hubbard U or long-range dispersion forces. VASP gives the energies, forces and stresses, and our own optimiser moves the atoms and the cell, with the stress corrected for the finite cutoff. In our tests, runs on one structure settled in states up to 0.17 eV per atom apart, and volumes were up to 8% too small."}, "structure": {"cell": {"a": 11.168, "b": 11.167, "c": 15.636, "beta": 100.2}, "sites": [["Rb", "8f", 0.0347, 0.1867, 0.3874], ["Rb", "8f", 0.216, 0.4376, 0.1135], ["In", "8f", 0.1022, 0.1895, 0.6601], ["In", "8f", 0.1461, 0.4377, 0.8404], ["S", "4e", 0, 0.4279, 0.25], ["S", "4e", 0, 0.945, 0.25], ["S", "8f", 0.0457, 0.3138, 0.9379], ["S", "8f", 0.2042, 0.0639, 0.564], ["S", "8f", 0.2413, 0.1866, 0.2493]], "relaxed_in": "MS2", "starting_structure": "a measured one from the Crystallography Open Database", "before_relaxation": {"space_group": "C2/c", "cell": {"a": 11.065, "b": 11.064, "c": 15.58, "beta": 100.24}, "sites": [["Rb", "8f", 0.0349, 0.1875, 0.3878], ["Rb", "8f", 0.2155, 0.4381, 0.1122], ["In", "8f", 0.1018, 0.1883, 0.6598], ["In", "8f", 0.1467, 0.4367, 0.8404], ["S", "4e", 0, 0.4285, 0.25], ["S", "4e", 0, 0.9464, 0.25], ["S", "8f", 0.0467, 0.3128, 0.938], ["S", "8f", 0.2034, 0.0625, 0.5638], ["S", "8f", 0.2412, 0.1878, 0.2498]]}}, "values": {"volume_Å3_per_atom": 29.99, "density_g_per_cm3": 3.66, "formation_energy_eV_per_atom": -1.057, "band_gap_eV": 2.66, "least_direct_gap_eV": 2.66, "magnetic_order": "none"}, "measured": ["Measured at an unlisted temperature: a = 11.065 Å, b = 11.064 Å, c = 15.580 Å and β = 100.24° (Huang et al., Journal of Solid State Chemistry 178, 2128, 2005; COD 1535651). The relaxed volume is 2.2% larger. In the measured cell, the relaxed fractional coordinates put every atom within 0.03 Å of its measured place."], "notes_on_the_results": {"notes": ["Relaxed RbInS₂: space group C2/c, 32 atoms in the primitive cell, 29.99 Å³ per atom, 3.66 g/cm³", "Neighbours: Rb1 has 8 S (6 at 3.34 to 3.43 and 2 at 4.01 to 4.03 Å) and 2 Rb at 3.94 and 3.96 Å. Rb2 has 8 S (6 at 3.35 to 3.50 and 2 at 4.01 to 4.05 Å), 2 Rb at 3.94 and 3.96 Å and 2 In at 4.01 and 4.02 Å. In1 and In2 have 4 S at 2.47 to 2.48 Å [InS₄ tetrahedron]. S1, S2 and S5 have 2 In at 2.47 Å (105° apart) and 4 Rb at 3.42 to 3.50 Å. S3 and S4 have 2 In at 2.47 to 2.48 Å (105 to 107° apart) and 4 Rb (2 at 3.34 to 3.37 and 2 at 4.01 to 4.05 Å). The shortest In–In distance is 3.92 Å.", "Formation energy: −1.057 eV per atom, from bcc Rb (space group Im-3m), tetragonal In (space group I4/mmm) and orthorhombic S₈ (space group Fddd).", "Magnetism: no moments survive from a start with parallel spins.", "Band gap (MS2): 2.66 eV, direct, at Γ."]}, "run_times": {"this_calculation": ["The learned potential PET-MAD, first guess at the structure, which DFT may not use (32 atoms): 13 s on 4 vCPUs (AMD EPYC).", "VASP, MS2 single point, 2 runs (32 atoms): 13 min (9 k-points, spin-polarised, light settings) and 16 min (24 k-points) on 16 vCPUs (AMD EPYC).", "The learned potential PET-OMat, finite-difference Hessian to precondition DFT's relaxation (32 atoms): 13 s on 4 vCPUs (Intel Xeon).", "VASP, MS2 relaxation (32 atoms, 9 k-points, 3 steps): 20 min on 16 vCPUs (AMD EPYC).", "VASP, MS2 single point with band energies (32 atoms, 12 k-points, bands at 78 k-points): 82 min on 16 vCPUs (AMD EPYC).", "Together these used 35 vCPU-hours."]}}